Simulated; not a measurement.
{"series": "Si–Si pairs in conductors", "what_changes": "the host", "about": "These values are gathered from the members' own records, and the series may have further members that aren't given here. A pair of members is compared in the methods that have both. The methods disagree on it if two put it in opposite orders, each by more than any stated margin, and it's otherwise too close to tell if one is within that margin. Signs are counted likewise. A percentage is null where the mean size is within the margin. Agreement between methods doesn't show that they're right.", "quantities": [{"quantity": "the greatest binding energy among the forms calculated, positive where the two attract, in eV", "methods_and_checks": ["Plane-wave PAW DFT in VASP 6.6.1, at 0 K and with no zero-point energy, in one periodic supercell of the ideal crystal. The learned potential PET-MAD proposed starts, and r²SCAN relaxed them. PBEsol and RPBE are single points on those structures, scaled to each one's own volume, and might themselves prefer others. All three share r²SCAN's corrections for a denser k-mesh and for elastic images. Against five measured pairs of substitutional metals in Cu and Ag, r²SCAN's mean error is 0.03 eV (29%), and it missed our mark on their differences, so close members may be out of order. It binds six measured pairs with interstitial guests in Nb and Ta 8 to 80% too weakly, which met our mark for two interstitials, and missed it for an interstitial with a substitutional guest. Compounds haven't been checked. In three tests in Al and Cu, a larger cell moved r²SCAN's values by 0.001 to 0.08 eV (2 to 60%)."], "members": [{"member": "Cu, with Si (in place of Cu)", "note": "r²SCAN's are 5.08 Å apart. Its own record lists doubts.", "r²SCAN": 0.007, "PBEsol": 0.004, "RPBE": 0.019}, {"member": "Ru, with Si (in place of Ru)", "note": "r²SCAN's are 5.02 Å apart. Its own record lists doubts.", "r²SCAN": 0.089, "PBEsol": 0.088, "RPBE": 0.079}], "agreement": {"margin": 0.02, "all methods": {"on_each_member's_sign": {"agree": 1, "disagree": 0, "too_close_to_tell": 1}, "on_each_pair's_order": {"agree": 1, "disagree": 0}}, "PBEsol against r²SCAN": {"on_each_member's_sign": {"agree": 1, "disagree": 0, "too_close_to_tell": 1}, "on_each_pair's_order": {"agree": 1, "disagree": 0}, "mean_difference": -0.002, "mean_absolute_difference_as_percent_of_the_mean_size": 4.2, "mean_absolute_difference_in_changes_between_members_as_percent_of_their_mean_size": 2.4}, "RPBE against r²SCAN": {"on_each_member's_sign": {"agree": 1, "disagree": 0, "too_close_to_tell": 1}, "on_each_pair's_order": {"agree": 1, "disagree": 0}, "mean_difference": 0.001, "mean_absolute_difference_as_percent_of_the_mean_size": 22.9, "mean_absolute_difference_in_changes_between_members_as_percent_of_their_mean_size": 26.8}}}, {"quantity": "the binding energy of the closest form calculated (r²SCAN's lowest of any within 0.15 Å of the least distance), positive where the two attract, in eV", "methods_and_checks": ["Plane-wave PAW DFT in VASP 6.6.1, at 0 K and with no zero-point energy, in one periodic supercell of the ideal crystal. The learned potential PET-MAD proposed starts, and r²SCAN relaxed them. PBEsol and RPBE are single points on those structures, scaled to each one's own volume, and might themselves prefer others. All three share r²SCAN's corrections for a denser k-mesh and for elastic images. Against five measured pairs of substitutional metals in Cu and Ag, r²SCAN's mean error is 0.03 eV (29%), and it missed our mark on their differences, so close members may be out of order. It binds six measured pairs with interstitial guests in Nb and Ta 8 to 80% too weakly, which met our mark for two interstitials, and missed it for an interstitial with a substitutional guest. Compounds haven't been checked. In three tests in Al and Cu, a larger cell moved r²SCAN's values by 0.001 to 0.08 eV (2 to 60%)."], "members": [{"member": "Cu, with Si (in place of Cu)", "note": "r²SCAN's are 2.72 Å apart. Its own record lists doubts.", "r²SCAN": -0.221, "PBEsol": -0.209, "RPBE": -0.13}, {"member": "Ru, with Si (in place of Ru)", "note": "r²SCAN's are 2.84 Å apart. Its own record lists doubts.", "r²SCAN": -0.008, "PBEsol": 0.014, "RPBE": -0.003}], "agreement": {"margin": 0.02, "all methods": {"on_each_member's_sign": {"agree": 1, "disagree": 0, "too_close_to_tell": 1}, "on_each_pair's_order": {"agree": 1, "disagree": 0}}, "PBEsol against r²SCAN": {"on_each_member's_sign": {"agree": 1, "disagree": 0, "too_close_to_tell": 1}, "on_each_pair's_order": {"agree": 1, "disagree": 0}, "mean_difference": 0.017, "mean_absolute_difference_as_percent_of_the_mean_size": 14.8, "mean_absolute_difference_in_changes_between_members_as_percent_of_their_mean_size": 4.7}, "RPBE against r²SCAN": {"on_each_member's_sign": {"agree": 1, "disagree": 0, "too_close_to_tell": 1}, "on_each_pair's_order": {"agree": 1, "disagree": 0}, "mean_difference": 0.048, "mean_absolute_difference_as_percent_of_the_mean_size": 41.9, "mean_absolute_difference_in_changes_between_members_as_percent_of_their_mean_size": 40.4}}}]}